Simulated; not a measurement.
{"formula": "KPu(PO4)2", "space_group": "C2/m", "property": "Bader charges", "method": {"name": "r²SCAN+U (U = 1 eV on Pu), with Bader's analysis of the density", "program": "our DFT code", "known_error": "In our tests on over 100 crystals, our DFT code's and VASP's mean charges of an element differed by 0.01 e in the median, and by about 0.3 e at most, in perchlorates, where our DFT code's match a calculation with all the electrons."}, "notes": ["Sites are numbered by element in the order of the structure's list, and are given only where an element's atoms differ by 0.05 e or more.", "A Bader charge is not an oxidation state: in a salt it's usually smaller, and in an alloy it also counts how the atoms share the space.", "Our own script averages the atoms' charges, and gives any maximum of the density on a bond between two like atoms of a non-metal or metalloid to those atoms.", "The values leave out spin–orbit coupling.", "The remaining notes are on the crystal's structure and ground state.", "r²SCAN+U can choose the wrong magnetic order, or give one to a crystal that really has none."], "caution": "The crystal's structure or ground state is in some doubt; see the notes after the results.", "values": {"mean_charges_e": {"K": 0.92, "Pu": 2.8, "P": 3.86, "O": -1.43}, "charges_of_unlike_sites_e": {"O1": -1.39, "O2": -1.51, "O3": -1.4}, "mean_basin_volumes_Å3": {"K": 21.4, "Pu": 14.8, "P": 3.0, "O": 17.4}}, "structure": {"cell": {"a": 8.532, "b": 5.494, "c": 8.151, "beta": 93.42}, "sites": [["K", "2a", 0, 0, 0], ["Pu", "2c", 0, 0, 0.5], ["P", "4i", 0.3667, 0, 0.7142], ["O", "4i", 0.2442, 0, 0.5629], ["O", "4i", 0.2999, 0, 0.8773], ["O", "8j", 0.0283, 0.2713, 0.3128]], "relaxed_in": "r²SCAN+U (U = 1 eV on Pu)", "starting_structure": "a calculated one from the Alexandria database"}, "ground_state": {"method": "r²SCAN+U", "program": "our DFT code", "energy_above_hull_meV_per_atom": 67, "magnetic_order": "ferromagnetic", "kind_of_order_is_decided_in_this_method": false}, "notes_on_the_results": {"notes": ["The basins leave out 5% of the cell, where the density is under 0.001 electrons per bohr³.", "The remaining notes are on the crystal's structure and ground state.", "The ground state's moments on plutonium are the spins alone, without the orbital moments that spin–orbit coupling brings. The real moments on plutonium, and their order, may be quite different, or they may vanish.", "The magnetic order is undecided, since the lowest states are too close to rank with confidence."]}, "run_times": {"this_property": ["Our DFT code, r²SCAN+U single point with Bader charges (12 atoms, 240 k-points, spin-polarised): 32 s on 16 vCPUs (Intel Xeon)."]}}